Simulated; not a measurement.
{"formula": "YBi2InO6", "space_group": "P2_1/c", "property": "refractive index and optical absorption", "method": {"name": "r²SCAN by independent particles, moved to HSE06's gap, without excitons, local fields, phonons or spin–orbit coupling", "program": "dft", "known_error": "In our tests on 54 crystals with direct gaps over 1.2 eV, it missed the refractive index measured below the gap by 3% on average, while Abbe numbers were about a quarter too high, and absorption near the edge was often only half the measured."}, "notes": ["If p, d or f levels of Bi form a band edge, spin–orbit coupling mixes them, which can brighten a weak or forbidden transition, though not one that parity forbids, and can shrink the spread between polarisations.", "The onsets share the error of HSE06's gap. In our tests on 56 compounds of Tl, Pb or Bi, HSE06 without spin–orbit coupling missed the measured gap by 0.5 eV on average, and was usually too wide.", "The remaining notes are on the crystal's structure and ground state.", "With spin–orbit coupling a gap in r²SCAN is usually too narrow, so it needn't be nearer the real one than the gap without."], "caution": "Some of these results are doubtful; see the notes after them.", "values": {"refractive_index_at_long_wavelengths": 2.27, "electronic_permittivity": 5.15, "refractive_index_at_589_nm": 2.35, "refractive_index_at_589_nm_by_polarisation": {"along b": 2.33, "at 48° from c": 2.35, "at 14° from a": 2.38}, "birefringence_at_long_wavelengths": 0.055, "birefringence_at_589_nm": 0.059, "abbe_number": 21, "onset_of_direct_absorption_at_1_per_μm_eV": 4.12, "onset_above_band_gap_eV": 0.11, "onset_of_direct_absorption_at_10_per_μm_eV": 4.45, "direct_absorption_at_589_nm_per_μm": 0, "efficiency_of_an_ideal_solar_cell_0.5_μm_thick_by_direct_absorption_percent": 0.0}, "structure": {"cell": {"a": 5.666, "b": 6.14, "c": 10.007, "beta": 124.36}, "sites": [["Y", "2a", 0, 0, 0], ["Bi", "4e", 0.2351, 0.0351, 0.7475], ["In", "2d", 0.5, 0, 0.5], ["O", "4e", 0.1117, 0.1774, 0.4399], ["O", "4e", 0.2729, 0.6872, 0.4354], ["O", "4e", 0.3957, 0.0491, 0.2554]], "relaxed_in": "r²SCAN", "starting_structure": "a calculated one from the Alexandria database"}, "ground_state": {"method": "r²SCAN", "program": "dft", "energy_above_hull_meV_per_atom": 57, "magnetic_order": "none"}, "notes_on_the_results": {"notes": ["Every transition is moved up by 0.66 eV, which makes the least direct gap 4.05 eV, as in HSE06. The band gap in HSE06 is 4.01 eV, and without phonons nothing is absorbed between the two.", "The transition across r²SCAN's least direct gap, at Γ, is weak: its Kane energy 2|p|²/m is 0.09 eV, as a mean over polarisations. The first transition at that point whose mean Kane energy is 1 eV or more lies 0.27 eV higher.", "Some polarisation reaches 1 per μm at 4.08 eV, and at 4.22 eV all of them do, a spread of 0.14 eV. The first polarisation lies nearly perpendicular to the ab plane and the last along b, 90° apart.", "Up to 11 eV, the mean ε₂, smoothed, has peaks of 7.9 at 6.0 eV and 7.4 at 7.4 eV.", "Spin–orbit coupling, which is left out, narrows the least direct gap by 0.40 eV, and may move the onsets by as much.", "The remaining notes are on the crystal's structure and ground state.", "Without spin–orbit coupling, a wide gap in r²SCAN of an oxide of Bi is typically within about 10% of the measured edge of absorption."]}, "run_times": {"this_property": ["HSE06 single point with band energies (20 atoms, 24 k-points, bands at 7 k-points): 33 s on 16 vCPUs (AMD EPYC).", "r²SCAN single point with independent-particle optics, 2 runs (20 atoms, 60 k-points): 30 s (1 k-point for the optics, 42 empty bands) and 9.9 min (72 empty bands) on 4 vCPUs (AMD EPYC).", "Together these used 51 vCPU-minutes."]}}